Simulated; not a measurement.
{"material": "amorphous Ga₇₅Ge₂₅ oxide", "nominal_atomic_percent": {"Ga": 28.57, "Ge": 9.52, "O": 61.9}, "how_its_cells_were_made": "The learned potential PET-MAD-S 1.6 cooled 6 melts of about 98 atoms (starting temperature 3200 to 3800 K) at 71 to 83 K/ps, with its pressure corrected to DFT's, to 45% of their starting temperature, and then to 300 K in a few ps. VASP, in r²SCAN+rVV10 without spin, then relaxed each glass's atoms and volume at 0 K. Springs kept the hot anions from pairing. So fast a quench leaves more disorder than a real glass has, and the composition may really crystallise or unmix.", "cell": "Number 1 of 6. One cell's values scatter about the glass's.", "atoms_in_the_cell": {"Ga": 28, "Ge": 9, "O": 60}, "structure": {"method": "A learned potential's quench, last relaxed in r²SCAN+rVV10 by our DFT code.", "cubic_cell_side_angstrom": 10.478, "positions_angstrom": {"Ga": [[2.34, 3.56, 4.58], [3.33, 0.65, 3.71], [7.11, 5.04, 9.35], [8.24, 5.45, 3.37], [7.16, 7.51, 7.06], [4.91, 5.48, 5.92], [6.01, 7.18, 3.51], [7.91, 10.37, 5.51], [5.26, 9.74, 6.99], [3.22, 6.22, 2.28], [0.46, 0.39, 5.19], [0.75, 6.11, 3.16], [5.26, 2.73, 8.99], [1.37, 7.77, 10.37], [6.02, 8.17, 9.99], [3.16, 0.24, 0.07], [1.92, 8.93, 7.61], [6.4, 2.35, 4.0], [3.11, 7.91, 5.04], [0.71, 2.31, 10.01], [2.42, 4.25, 7.81], [10.16, 7.93, 5.25], [7.94, 8.56, 2.1], [5.5, 4.33, 1.6], [0.79, 9.34, 2.45], [5.73, 1.23, 1.14], [2.17, 3.31, 1.77], [2.1, 1.25, 7.54]], "Ge": [[4.56, 2.28, 6.1], [9.88, 5.1, 0.51], [10.33, 4.88, 6.26], [3.76, 6.32, 8.87], [9.74, 7.07, 8.4], [7.72, 2.75, 6.89], [9.2, 2.26, 3.66], [4.62, 9.08, 2.12], [9.0, 0.73, 0.92]], "O": [[9.94, 5.87, 4.85], [8.23, 1.12, 6.83], [4.14, 3.95, 5.14], [7.31, 0.42, 0.79], [4.74, 1.44, 10.13], [0.95, 0.02, 6.87], [6.94, 3.32, 8.34], [6.26, 9.08, 2.87], [0.2, 7.9, 3.41], [6.01, 2.66, 2.25], [7.91, 7.3, 3.59], [2.48, 6.44, 3.97], [1.27, 4.28, 3.19], [9.83, 1.11, 9.94], [2.13, 1.79, 0.6], [10.44, 2.13, 4.84], [4.96, 1.26, 4.59], [7.82, 1.11, 4.0], [5.23, 1.08, 7.3], [9.06, 7.74, 6.79], [1.8, 9.36, 0.89], [2.8, 7.77, 9.11], [4.23, 0.41, 1.97], [9.63, 5.61, 2.17], [2.8, 1.76, 5.89], [3.59, 9.18, 3.62], [9.51, 9.69, 4.94], [1.68, 6.65, 1.4], [2.8, 4.98, 9.46], [3.68, 4.52, 1.78], [9.63, 1.99, 2.0], [8.17, 3.66, 3.85], [6.21, 8.72, 8.25], [5.75, 4.08, 10.29], [2.81, 2.35, 3.26], [6.36, 3.03, 5.75], [4.82, 7.02, 4.87], [10.25, 6.6, 10.16], [8.44, 4.36, 10.44], [6.57, 5.86, 6.53], [1.36, 2.73, 8.34], [4.65, 9.2, 0.3], [8.01, 6.54, 8.64], [0.7, 3.9, 0.5], [7.42, 7.79, 0.57], [2.65, 10.48, 8.77], [1.45, 0.07, 3.67], [9.45, 9.68, 1.79], [5.4, 6.46, 9.46], [4.09, 3.26, 7.67], [6.65, 9.11, 5.84], [4.68, 7.25, 2.05], [3.62, 9.03, 6.55], [9.04, 3.85, 6.72], [6.4, 5.38, 2.83], [0.24, 5.73, 7.73], [1.49, 4.22, 6.11], [0.39, 8.44, 8.76], [1.41, 7.97, 5.98], [3.56, 5.9, 7.15]]}}, "density": {"method": "The volume that VASP's r²SCAN+rVV10 gave after the learned potential's quench.", "known_error": "It was 4% from the measured density (root mean square) in 45 oxide glasses and dense films.", "g_per_cm3": 5.15}, "thermal_conductivity": {"method": "Calculated by the harmonic theory of Allen and Feldman, in r²SCAN+rVV10 without spin, by our plane-wave PAW DFT code. That relaxed the cell's atoms again at its volume, to 0.003 eV/Å, and found its force constants by perturbation theory, at 500 eV and Γ. They were interpolated to 4×4×4 wavevectors, with the long-ranged forces of the Born charges. A mode's diffusivity sums its couplings to the others by the heat flux, and we gave that sum's delta function a Gaussian's standard deviation of 1.2 meV, which is four spacings of the lower half of the modes. The modes have Bose–Einstein statistics, and the structure is frozen at every temperature. Anharmonicity, the long free paths of sound waves, any electrons' heat and a film's interfaces are left out.", "known_error": "It usually reads low, and it failed its check on films. For about 55 bulk oxide glasses at room temperature, it gave a median 0.8 of the measured value, and 0.65 to 1.1 for eight in ten. About a quarter of those were measured as diffusivities, which we multiplied by our own heat capacities. For 19 oxide and nitride films the median was 0.8 too, but that range was 0.5 to 1.6, and it predicted the changes between one laboratory's films no better than assuming none. In–Zn and In–Ga–Zn oxides read 0.45 to 0.75, and no oxide of Hf or Zr could be checked. Other temperatures are nearly unchecked, and the cold values can be much lower still, as Si₃N₄'s was at 100 K.", "at_300_k_w_per_m_k": 0.845, "along_x_y_and_z_at_300_k_w_per_m_k": [0.841, 0.844, 0.849], "by_temperature_w_per_m_k": {"100 K": 0.464, "150 K": 0.62, "200 K": 0.723, "250 K": 0.794, "300 K": 0.845, "400 K": 0.908, "500 K": 0.943, "600 K": 0.964}}, "dielectric_response": {"method": "Perturbation theory in r²SCAN+rVV10 by our DFT code, on a shifted 2×2×2 mesh, with the ions' part from the harmonic modes at Γ. One soft mode can dominate that part in a cell.", "known_error": "These weren't themselves checked against measurements. In 356 oxide cells both constants were a median 2% above those of a method in VASP, whose static constant erred by about 25% against measured oxides. That one was 1.6 to 1.8 times too high for five of nine films with much La or Zr, and only 0.4 to 0.6 of the four highest measured constants, those of Nb₂O₅, SrTa₂O₆, LaLuO₃ and a bismuth borate.", "electronic_dielectric_constant": 3.51, "static_dielectric_constant": 11.9, "mean_born_charges_e": {"Ga": 3.02, "Ge": 3.44, "O": -1.93}}, "run_times": ["r²SCAN+rVV10 relaxation, perturbation theory with a field and Allen–Feldman sums in our DFT code (97 atoms): 977 s on 16 vCPUs (AMD EPYC)."]}